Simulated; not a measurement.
{"formula": "K2Mn3O7", "space_group": "P-1", "property": "band gap", "method": {"name": "HSE06, without phonons or spin–orbit coupling", "program": "dft", "known_error": "In our tests on 44 magnetic insulators of 3d metals, HSE06 missed the measured gap, mostly an edge of absorption, by 0.7 eV on average, and was usually too wide."}, "notes": ["The least direct gap is taken within one spin.", "HSE06's band edges were sought on its k-mesh, at points where the ground state's bands lie at or near their edges, and where its own levels pointed to a narrower gap. So a place that symmetry doesn't fix is usually taken from those bands, and is only rough.", "Excitations within a partly filled d shell can absorb light far below this gap.", "Coordinates of k are in the reciprocal axes of the conventional cell.", "The remaining notes are on the crystal's structure and ground state.", "r²SCAN+U can choose the wrong magnetic order, or give one to a crystal that really has none."], "caution": "The crystal's structure or ground state is in some doubt; see the notes after the results.", "values": {"band_gap_eV": 3.4, "gap_type": "indirect, but nearly direct", "valence_top_at": "zone-boundary point k = (0, 0.5, 0)", "conduction_bottom_at": "near k = (0.14, −0.42, 0.42)", "least_direct_gap_eV": 3.43, "least_direct_gap_at": "near k = (0.11, −0.44, 0.47)", "sizes_of_the_largest_moments_within_atomic_spheres_μB": {"Mn": 2.6}}, "structure": {"cell": {"a": 7.044, "b": 7.626, "c": 7.59, "alpha": 109.89, "beta": 99.71, "gamma": 117.62}, "sites": [["K", "2i", 0.1888, 0.1954, 0.3928], ["K", "2i", 0.2491, 0.2941, -0.027], ["Mn", "2i", 0.1406, 0.6425, 0.4201], ["Mn", "2i", 0.2792, 0.7805, 0.8588], ["Mn", "2i", 0.4231, 0.9192, 0.2786], ["O", "2i", 0.0352, 0.3697, 0.2005], ["O", "2i", 0.1241, 0.7911, 0.2784], ["O", "2i", 0.1823, 0.5246, 0.614], ["O", "2i", 0.2496, 0.9067, 0.6788], ["O", "2i", 0.3562, 0.6897, 0.041], ["O", "2i", 0.3844, 0.0462, 0.1082], ["O", "2i", 0.4584, 0.8009, 0.4582]], "relaxed_in": "r²SCAN+U (U = 1.7 eV on Mn)", "starting_structure": "a guess, made by putting other elements into another crystal's structure, and relaxing or resizing it with learned potentials"}, "ground_state": {"method": "r²SCAN+U", "program": "dft", "energy_above_hull_meV_per_atom": 0, "band_gap_eV": 2.07, "magnetic_order": "ferromagnetic", "kind_of_order_is_decided_in_this_method": false}, "notes_on_the_results": {"notes": ["Both edges belong to the majority spin.", "The remaining notes are on the crystal's structure and ground state.", "The crystal's relaxation moved far from the starting structure.", "The magnetic order is undecided, since the lowest states are too close to rank with confidence.", "The gap depends on the order: in r²SCAN+U and on the same k-points, another state, with opposed spins and no net moment, has a gap that is 0.21 eV wider."]}, "run_times": {"this_property": ["HSE06 single point with band energies (24 atoms, 3×3×3 k-mesh, bands at 14 k-points, spin-polarised): 2.4 min on 16 vCPUs (Intel Xeon)."]}}